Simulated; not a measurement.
{"formula": "AlO(OH)", "space_group": "Cmc2_1", "property": "band gap under pressure", "method": {"name": "r²SCAN+rVV10, from cells of slightly less and more volume with the shape and atoms relaxed, at 0 K", "program": "dft", "known_error": "In our tests of r²SCAN on nine mostly stiff crystals without moments, the gap's dE/d ln V was on average 1.0 eV from the measured one and its dE/dP 7 meV per GPa, though a soft crystal's error per GPa can be many times that."}, "notes": ["Its molecules, chains or layers are only weakly bound to one another, so the modulus, and any slope per GPa, is rough.", "The remaining notes are on the crystal's structure and ground state.", "A real form can lie above another if it is made at high pressure or temperature. DFT can also misrank two forms, as r²SCAN puts rutile above anatase, and hcp Co above bcc.", "The gap in r²SCAN+rVV10 is typically 20 to 30% too narrow, by our tests."], "structure": {"cell": {"a": 2.86, "b": 11.986, "c": 3.696}, "sites": [["Al", "4a", 0, 0.1811, 0], ["O", "4a", 0, 0.2089, 0.5005], ["O", "4a", 0, 0.4214, 0.496], ["H", "4a", 0, 0.479, 0.6886]], "relaxed_in": "r²SCAN+rVV10", "starting_structure": "a measured one from the Crystallography Open Database"}, "values": {"gap_slope_with_pressure_meV_per_GPa": 88.6, "gap_slope_with_log_volume_eV": -9.1, "least_direct_gap_slope_with_log_volume_eV": -9.12, "hydrostatic_bulk_modulus_GPa": 103}, "measured": ["Measured on AlOOH (phase not stated): bulk modulus 134 GPa."], "ground_state": {"method": "r²SCAN+rVV10", "program": "dft", "energy_above_hull_meV_per_atom": 14, "band_gap_eV": 6.15, "magnetic_order": "none"}, "notes_on_the_results": {"notes": ["With 2% less and more volume (steps of 0.02 in ln V), and the shape and atoms relaxed, the pressure changes by +2.21 and −1.90 GPa, which is a bulk modulus of 103 GPa. Each 1% of volume changes a by 0.22%, b by 0.69% and c by 0.09%.", "The r²SCAN+rVV10 gap changes by +186 meV when squeezed and by −177 meV when stretched, so dE/d ln V is −9.10 eV and dE/dP is 88.6 meV per GPa.", "The least direct gap changes by +187 meV when squeezed and by −178 meV when stretched, so its dE/d ln V is −9.12 eV and its dE/dP is 88.8 meV per GPa.", "The remaining notes are on the crystal's structure and ground state.", "The crystal lies 14 meV per atom above another structure of this formula, a measured one (COD 9005758) in space group Pnma."]}, "run_times": {"this_property": ["r²SCAN+rVV10 relaxation in a fixed cell, 6 runs (8 atoms, 640 k-points): from 6 s (1 step) to 14 s (6 steps) on 16 vCPUs (AMD EPYC), summing to 54 s.", "r²SCAN+rVV10 single point with band energies, 3 runs (8 atoms, 162 k-points): from 6 s (bands at 62 k-points) to 7 s (bands at 82 k-points) on 4 vCPUs (AMD EPYC), summing to 19 s.", "Together these used 16 vCPU-minutes."]}}